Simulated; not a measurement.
{"formula": "Y2MgSnC", "space_group": "P4/mmm", "property": "plasma frequency and Fermi velocity", "method": {"name": "r²SCAN", "program": "The DFT code and BoltzTraP2 26.3.1", "known_error": "In our tests on 28 metals, its plasma frequencies missed the measured ones by 13% in the median and were mostly too high, most of all in the magnets Fe and FeSn, at 1.7 and 2.6 times the measured."}, "notes": ["BoltzTraP2 interpolated the bands from 448 irreducible k-points. The sums over the Fermi surface are at 300 K, without spin–orbit coupling. The plasma frequency is Drude's, unscreened. All electrons are taken to have one mean free path λ, which isn't calculated. Correlations that make electrons heavier are left out."], "structure": {"cell": {"a": 4.932, "c": 4.408}, "sites": [["Y", "2e", 0, 0.5, 0.5], ["Mg", "1a", 0, 0, 0], ["Sn", "1c", 0.5, 0.5, 0], ["C", "1b", 0, 0, 0.5]], "relaxed_in": "r²SCAN", "starting_structure": "a calculated one from the Open Quantum Materials Database"}, "values": {"plasma_frequency_eV": 1.94, "rms_fermi_velocity_1e5_m_per_s": 5.8, "resistivity_times_mean_free_path_1e-16_ohm_m2": 77.4, "lowest_plasma_frequency_eV": 1.83, "highest_plasma_frequency_eV": 2.15, "resistivity_times_mean_free_path_along_best_axis_1e-16_ohm_m2": 63.8, "resistivity_times_mean_free_path_along_worst_axis_1e-16_ohm_m2": 86.7}, "ground_state": {"method": "r²SCAN", "program": "dft", "energy_above_hull_meV_per_atom": 0, "magnetic_order": "none"}, "notes_on_the_results": {"notes": ["The plasma frequency is 1.83 eV in the ab plane and 2.15 along c, with a root mean square of 1.94. On their own k-mesh, these sums have 0.092 states per eV and atom at the Fermi level.", "The resistivity times λ is 86.7 × 10⁻¹⁶ Ω m² in the ab plane and 63.8 along c, with a harmonic mean of 77.4."]}, "run_times": {"this_property": ["r²SCAN single point with band energies, 4 runs (5 atoms, 384 k-points): from 9 s to 15 s (both of those: bands at 320 k-points) on 4 vCPUs (AMD EPYC), summing to 49 s.", "r²SCAN single point with band energies (5 atoms, 384 k-points, bands at 448 k-points): 7 s on 16 vCPUs (AMD EPYC).", "BoltzTraP2, band interpolation and Boltzmann transport, 3 runs (5 atoms, 4 bands): from 2 s (80 irreducible k-points) to 4 s (448 irreducible k-points) on 4 vCPUs (Intel Xeon), summing to 9 s.", "Together these used 5.7 vCPU-minutes."]}}